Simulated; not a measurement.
{"formula": "ScHfZrCu", "space_group": "P4mm", "property": "Bader charges", "method": {"name": "r²SCAN, with Bader's analysis of the density", "program": "our DFT code", "known_error": "In our tests on over 100 crystals, our DFT code's and VASP's mean charges of an element differed by 0.01 e in the median, and by about 0.3 e at most, in perchlorates, where our DFT code's match a calculation with all the electrons."}, "notes": ["A Bader charge is not an oxidation state: in a salt it's usually smaller, and in an alloy it also counts how the atoms share the space.", "Our own script averages the atoms' charges, and gives any maximum of the density on a bond between two like atoms of a non-metal or metalloid to those atoms.", "Electrons between the atoms, as in an electride, count as an atom's unless the density has a maximum there.", "The values leave out spin–orbit coupling."], "structure": {"cell": {"a": 3.182, "c": 8.014}, "sites": [["Sc", "1a", 0, 0, 0], ["Hf", "1a", 0, 0, 0.419], ["Zr", "1b", 0.5, 0.5, 0.6862], ["Cu", "1b", 0.5, 0.5, 0.2148]], "relaxed_in": "r²SCAN", "starting_structure": "a calculated one from the Alexandria database"}, "values": {"mean_charges_e": {"Sc": 1.26, "Hf": 0.59, "Zr": -0.14, "Cu": -1.53}, "mean_basin_volumes_Å3": {"Sc": 13.9, "Hf": 19.1, "Zr": 25.6, "Cu": 21.6}, "electrons_outside_the_atoms_per_formula_unit": 0.18}, "ground_state": {"method": "r²SCAN", "program": "our DFT code", "energy_above_hull_meV_per_atom": 51, "magnetic_order": "none"}, "notes_on_the_results": {"notes": ["The density has maxima away from the nuclei, whose 0.18 electrons per formula unit belong to no atom."]}, "run_times": {"this_property": ["Our DFT code, r²SCAN single point with Bader charges (4 atoms, 2,700 k-points): 68 s on 4 vCPUs (Intel Xeon)."]}}